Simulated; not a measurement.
{"formula": "C2H10Ce2F10N2", "space_group": "C2/c", "property": "band gap", "method": {"name": "HSE06, without phonons or spin–orbit coupling, but for the values that name the coupling", "program": "dft", "known_error": "In our three tests on gaps that end in an empty f level, HSE06 without spin–orbit coupling lay 0 to 1.1 eV above the measured optical gap."}, "notes": ["The change that spin–orbit coupling makes to the gap is from HSE06 made self-consistent with it.", "Coordinates of k are in the reciprocal axes of the conventional cell."], "structure": {"cell": {"a": 15.71, "b": 7.046, "c": 8.674, "beta": 90.84}, "sites": [["N", "8f", 0.0449, 0.2456, 0.4878], ["H", "8f", -0.001, 0.3086, 0.4173], ["H", "8f", 0.0437, 0.1109, 0.8726], ["H", "8f", 0.0626, 0.0159, 0.6363], ["H", "8f", 0.0632, 0.3439, 0.5695], ["H", "8f", 0.0978, 0.2152, 0.4234], ["Ce", "8f", 0.2202, 0.4076, 0.1707], ["C", "8f", 0.012, 0.0715, 0.5615], ["F", "8f", 0.0805, 0.4279, 0.1709], ["F", "8f", 0.1692, 0.1138, 0.2924], ["F", "8f", 0.1752, 0.1798, 0.9997], ["F", "8f", 0.1795, 0.2729, 0.7068], ["F", "8f", 0.1975, 0.4515, 0.4299]], "relaxed_in": "r²SCAN+rVV10", "starting_structure": "a measured one from the Crystallography Open Database"}, "values": {"band_gap_eV": 4.24, "gap_type": "direct", "valence_top_at": "Γ", "conduction_bottom_at": "Γ", "least_direct_gap_eV": 4.24, "band_gap_with_spin_orbit_eV": 4.12, "valence_top_with_spin_orbit_at": "near k = (0, 0, 0.22)", "conduction_bottom_with_spin_orbit_at": "near k = (0, 0, 0.22)", "least_direct_gap_with_spin_orbit_eV": 4.12}, "ground_state": {"method": "r²SCAN+rVV10", "program": "dft", "energy_above_hull_meV_per_atom": 97, "band_gap_eV": 2.64, "magnetic_order": "none"}, "notes_on_the_results": {"notes": ["The valence bands are as high at a point near k = (0, 0, 0.22), to within 0.01 eV."]}, "run_times": {"this_property": ["HSE06 single point with band energies (52 atoms, 30 k-points, bands at 8 k-points): 5.7 min on 32 vCPUs (AMD EPYC).", "HSE06 single point with band energies (52 atoms, 15 k-points, bands at 9 k-points): 5.0 min on 16 vCPUs (AMD EPYC).", "r²SCAN+SOC single point with band energies (52 atoms, 18 k-points, with a search for the band edges over many further k-points): 17 s on 16 vCPUs (AMD EPYC).", "HSE06+SOC single point with band energies (52 atoms, 15 k-points, bands at 3 k-points): 35 min on 8 vCPUs (AMD EPYC).", "r²SCAN single point, 2 runs (52 atoms): 9 s (24 k-points) and 18 s (100 k-points) on 16 vCPUs (AMD EPYC).", "r²SCAN single point with band energies, 2 runs (52 atoms, 24 k-points): 14 s (bands at 21 k-points) and 22 s (bands at 64 k-points) on 16 vCPUs (AMD EPYC).", "Together these used 9.3 vCPU-hours."]}}